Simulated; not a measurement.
{"formula": "Sm", "space_group": "R-3m", "property": "relaxed structure and ground state", "method": {"name": "r²SCAN+D3", "program": "our DFT code", "in_general": "The crystal is relaxed with density functional theory in our DFT code, a plane-wave PAW code, using r²SCAN+D3, with spin. That is r²SCAN, a meta-GGA functional, with the D3(BJ) correction for dispersion forces. DFT starts from a learned potential's guess (PET-MAD or PET-OMat) where that lies near the starting structure, and from the starting structure too where the guess goes far. A few collinear magnetic orders are tried wherever a moment survives, and the relaxation keeps the starting symmetry unless such an order lowers it. All this is at 0 K, for perfectly ordered crystals, without zero-point energy, spin–orbit coupling or a Hubbard U. D3 adds an attraction between pairs of atoms, whose strength goes by their elements and their numbers of neighbours. It is used with Becke–Johnson damping and without its three-body term. D4 has one, but its pair terms differ too, since they depend on charges and have other fitted numbers. In the binding between layers, chains or molecules, that difference outweighed the triples in about half of 38 crystals that we compared. For some elements the pairs' strength can change abruptly with the number of neighbours, which put steps of up to 75 meV per atom in the energies of their measured crystals as we scaled the cells. Such steps turned up with Cr, Mn, Fe, Co, Ni, Ge, Mo, Tc, Ru, Pd, In, Sn, W, Re, Tl and Pb, though seldom with some of them.", "caveats": ["The steps are smaller in alloys. The energy above competing phases mostly cancels these steps. A frozen 4f shell overstates the lanthanides' contraction. In our r²SCAN tests against measured cells, insulators' volumes were typically 2% too large with Pr or Nd and 1 to 2% too small with Dy to Tm, against 0.5% too large with Y, La or Lu.", "Our PAW files hold the 4f electrons of Sm in the core, as those of a trivalent ion, so its 4f moments and levels are left out unless a method treats that shell by name."]}, "notes": ["Sm is calculated as trivalent, with its 4f electrons held in the core, so their moment and levels are left out. Its PAW file is pslibrary's, regenerated by Quantum ESPRESSO 7.5's atomic code with an added f projector that was set by agreement with VASP."], "caution": "Some of these results are doubtful; see the notes after them.", "structure": {"cell": {"a": 3.649, "c": 26.221}, "sites": [["Sm", "3a", 0, 0, 0], ["Sm", "6c", 0, 0, 0.2225]], "relaxed_in": "r²SCAN+D3", "starting_structure": "a measured one from the Crystallography Open Database", "before_relaxation": {"space_group": "R-3m", "cell": {"a": 3.621, "c": 26.249}, "sites": [["Sm", "3a", 0, 0, 0], ["Sm", "6c", 0, 0, 0.2222]]}}, "values": {"volume_Å3_per_atom": 33.6, "density_g_per_cm3": 7.43, "formation_energy_eV_per_atom": 0.0, "band_gap_eV": 0.0, "magnetic_order_without_4f_moments": "antiferromagnetic", "net_spin_moment_without_4f_moments_μB_per_formula_unit": 0.0, "largest_atomic_spin_moment_without_4f_moments_μB": 0.2}, "measured": ["Measured at an unlisted temperature: a = 3.621 Å and c = 26.249 Å (Daane et al., Acta Crystallographica, 1954; COD 9014498). The relaxed volume is 1.4% larger. In the measured cell, the relaxed fractional coordinates put every atom within 0.01 Å of its measured place."], "notes_on_the_results": {"notes": ["Relaxed Sm: space group R-3m, 3 atoms in the primitive cell, 33.60 Å³ per atom, 7.43 g/cm³", "Neighbours: Sm1 has 12 Sm (6 at 3.59 and 6 at 3.65 Å) [cuboctahedron]. Sm2 has 12 Sm (3 at 3.59, 3 at 3.61 and 6 at 3.65 Å) [anticuboctahedron].", "Formation energy: 0.000 eV per atom, from rhombohedral Sm (space group R-3m, with weak antiferromagnetic 5d moments in r²SCAN+D3).", "Holding 4f in the core leaves false steps in formation energy. Beyond La's own error against measurement, our sesquioxides in plain r²SCAN are bound too weakly by 0.4 eV for each Pr, 0.25 for Nd and 0.1 for Sm, and too strongly for Dy, Ho and Tm. The steps are smaller in alloys. The energy above competing phases mostly cancels these steps. A frozen 4f shell overstates the lanthanides' contraction. In our r²SCAN tests against measured cells, insulators' volumes were typically 2% too large with Pr or Nd and 1 to 2% too small with Dy to Tm, against 0.5% too large with Y, La or Lu.", "Magnetism: antiferromagnetic, with no net moment. Spins are opposed in all of the Sm2–Sm2 pairs at 3.61 Å and in none at 3.65 Å. The spins form alternating (001) layers, 2.9 to 5.8 Å apart. The moments within atomic spheres, whose radii are about 0.4 of each atom's shortest bond and so grow with it, are Sm2 ±0.20 μB. DFT often gives a metal weak moments that the real one lacks, so these may not be real. Sm's 4f moment is left out, since its 4f electrons are held in the core.", "This is the lowest state found from six collinear starts. On the structure relaxed from parallel spins, rougher runs with fewer k-points give the states these energies in meV per magnetic atom, by the share of Sm2–Sm2 pairs that are opposed: this order (all at 3.58 Å), −13.9; no moments, 0. With each relaxed and with the full k-points, this state lies 16.7 meV per magnetic atom below the state without moments. The atoms that count as magnetic here are 2/3 of the Sm.", "Band gap (r²SCAN+D3): none, so it is a metal. The density of states at the Fermi level, averaged over about 0.1 eV, is 1.05 per eV per atom."], "on_the_method": {"caveats": ["Holding 4f in the core leaves false steps in formation energy. Beyond La's own error against measurement, our sesquioxides in plain r²SCAN are bound too weakly by 0.4 eV for each Pr, 0.25 for Nd and 0.1 for Sm, and too strongly for Dy, Ho and Tm."]}}, "run_times": {"this_calculation": ["Our DFT code, r²SCAN+D3 single point, 8 runs: from 8 s (3 atoms, 100 k-points, spin-polarised) to 43 s (6 atoms, 196 k-points, spin-polarised, light settings) on 4 vCPUs, summing to 2.1 min.", "Our DFT code, r²SCAN+D3 relaxation, 3 runs (3 atoms, 432 k-points, spin-polarised): from 22 s to 61 s (both of those: 4 steps) on 4 vCPUs, summing to 1.8 min.", "Our DFT code, r²SCAN+D3 relaxation, 2 runs (3 atoms, 2,700 k-points): 7 s (4 steps) and 2.7 min (spin-polarised, 5 steps) on 16 vCPUs (Intel Xeon).", "Our DFT code, r²SCAN+D3 single point with band energies (3 atoms, 2,700 k-points, bands at 267 k-points, spin-polarised): 80 s on 16 vCPUs (Intel Xeon).", "s-dftd3, D3 dispersion energies at several volumes (3 atoms): 1 s on 4 vCPUs (Intel Xeon).", "Together these used 82 vCPU-minutes."]}}